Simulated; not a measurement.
{"formula": "NbSe3", "space_group": "P2_1/m", "property": "the elastic constants, and the bulk, shear and Young's moduli", "method": {"name": "small strains, starting from the crystal as relaxed in RPBE", "program": "our DFT code", "run_in": "RPBE", "as_run": ["Our DFT code strained the relaxed crystal, in RPBE."], "by_quantity": ["elastic constant C₁₁, elastic constant C₁₂, elastic constant C₁₃, elastic constant C₃₃, elastic constant C₄₄, elastic constant C₆₆: RPBE; from a calculation that gave no moduli"], "in_general": "The cell is strained slightly along each independent direction, its atoms are relaxed, and the elastic constants are read from the stresses, in the ground state's own method and magnetic order. The moduli are Hill's means for a dense polycrystal at 0 K. They say how a perfect crystal gives at first, and nothing of when it yields or breaks. Our DFT code, VASP or ABINIT gives the forces and stresses, and our own scripts fit the constants to them. Outside our DFT code they also relax the atoms, and they correct VASP's stress for its cutoff."}, "notes": ["Our DFT code strained the relaxed crystal, in RPBE."], "caution": "Some of these results are doubtful; see the notes after them.", "structure": {"cell": {"a": 12.447, "b": 3.538, "c": 16.878, "beta": 115.4}, "sites": [["Nb", "2e", 0.0122, 0.25, 0.3852], ["Nb", "2e", 0.3718, 0.25, 0.04], ["Nb", "2e", 0.3525, 0.25, 0.7102], ["Se", "2e", 0.1112, 0.25, 0.5682], ["Se", "2e", 0.4674, 0.25, 0.2207], ["Se", "2e", 0.451, 0.25, 0.9078], ["Se", "2e", 0.6406, 0.25, 0.4045], ["Se", "2e", 0.8101, 0.25, 0.5796], ["Se", "2e", 0.7802, 0.25, 0.2516], ["Se", "2e", 0.7839, 0.25, 0.0705], ["Se", "2e", 0.7631, 0.25, 0.923], ["Se", "2e", 0.9756, 0.25, 0.7296]], "relaxed_in": "RPBE", "starting_structure": "a measured one from the Crystallography Open Database"}, "values": {"bulk_modulus_in_GPa": null, "shear_modulus_in_GPa": null, "Young's_modulus_in_GPa": null}, "notes_on_the_results": {"notes": ["Elastic constants in GPa (atoms relaxed under strains of about 2%, x along a and y in the plane of a and b): C₁₁ = 2.0, C₁₂ = 1.6, C₁₃ = 5.1, C₂₂ = 106, C₂₃ = 9.2, C₃₃ = 39.4, C₄₄ = 21.2, C₅₅ = 4.9, C₆₆ = 2.5, C₁₅ = 1.2, C₂₅ = 3.0, C₃₅ = 13.2, C₄₆ = 7.3.", "No moduli are given, since a strain in the proportions ε₄ = −0.3, ε₆ = 1 costs too little to tell whether the crystal is mechanically stable.", "A strain moves atoms by up to 0.18 Å, so a constant may depend on the strain's size."], "on_the_method": {"caveats": ["Its layers, chains or molecules are all but unbound in this functional, so its volume probably depends on where the relaxation stopped."]}}, "run_times": {"this_calculation": ["Our DFT code, RPBE relaxation in a fixed cell for the elastic constants, 9 runs (24 atoms, 300 k-points): from 4.8 min (5 steps) to 52 min (9 steps) on 16 vCPUs, summing to 2.3 h.", "Our DFT code, RPBE single point for the elastic constants (24 atoms, 300 k-points): 86 s on 16 vCPUs (Intel Xeon).", "Together these used 37 vCPU-hours."]}}